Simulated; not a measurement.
{"formula": "C11H12N2O3S", "space_group": "P-1", "property": "band gap", "method": {"name": "HSE06, without phonons or spin–orbit coupling, but for the values that name the coupling", "program": "dft", "known_error": ""}, "notes": ["HSE06's band edges were sought on its k-mesh, at points where the ground state's bands lie at or near their edges, and where its own levels pointed to a narrower gap. So a place that symmetry doesn't fix is usually taken from those bands, and is only rough.", "Coordinates of k are in the reciprocal axes of the conventional cell."], "values": {"band_gap_eV": 3.66, "gap_type": "indirect", "valence_top_at": "Γ", "conduction_bottom_at": "near k = (0.34, −0.09, 0.02)", "least_direct_gap_eV": 3.7, "least_direct_gap_at": "near k = (0.29, −0.01, 0.05)", "band_gap_with_spin_orbit_eV": 3.66}, "structure": {"cell": {"a": 6.784, "b": 8.139, "c": 10.279, "alpha": 101, "beta": 101.89, "gamma": 100.49}, "sites": [["C", "2i", -0.0092, 0.3732, 0.1342], ["C", "2i", 0.0625, 0.0724, 0.8288], ["C", "2i", 0.1627, 0.565, 0.3498], ["C", "2i", 0.1884, 0.4306, 0.4122], ["C", "2i", 0.2023, 0.8837, 0.3666], ["C", "2i", 0.2377, 0.7353, 0.4273], ["C", "2i", 0.2592, 0.8897, 0.2296], ["C", "2i", 0.2872, 0.4635, 0.5507], ["C", "2i", 0.335, 0.7665, 0.5651], ["C", "2i", 0.361, 0.6318, 0.6277], ["C", "2i", 0.4696, 0.5431, 0.8329], ["H", "2i", 0.0802, 0.6169, 0.9681], ["H", "2i", 0.1254, 0.6996, 0.826], ["H", "2i", 0.1172, 0.3074, 0.1304], ["H", "2i", 0.1324, 0.2983, 0.3543], ["H", "2i", 0.213, 0.0183, 0.9995], ["H", "2i", 0.2951, 1.003, 0.439], ["H", "2i", 0.3083, 0.3567, 0.5961], ["H", "2i", 0.3141, 0.468, 0.8239], ["H", "2i", 0.3637, 0.0603, 0.8795], ["H", "2i", 0.3884, 0.8974, 0.6266], ["H", "2i", 0.4396, 0.5436, 0.2067], ["H", "2i", 0.4563, 0.3934, 0.0604], ["O", "2i", 0.0663, 0.545, 0.2157], ["O", "2i", 0.4285, 0.8692, 0.2141], ["O", "2i", 0.4606, 0.6783, 0.7635], ["N", "2i", 0.1142, 0.9272, 0.1348], ["N", "2i", 0.2294, 0.0531, 0.9102], ["S", "2i", 0.0666, 0.0984, 0.6642]], "relaxed_in": "r²SCAN+rVV10", "starting_structure": "a measured one from the Crystallography Open Database"}, "ground_state": {"method": "r²SCAN+rVV10", "program": "dft", "energy_above_hull_meV_per_atom": 222, "band_gap_eV": 2.84, "magnetic_order": "none"}, "notes_on_the_results": {"notes": ["Spin–orbit coupling doesn't change the gap in r²SCAN on this structure, and so is taken not to change HSE06's.", "The remaining notes are on the crystal's structure and ground state.", "Its volume ends 5% smaller than in the measured structure from which it began. The calculation leaves out thermal and zero-point expansion."]}, "run_times": {"this_property": ["HSE06 single point with band energies (58 atoms, 24 k-points, bands at 7 k-points): 38 s on 32 vCPUs (AMD EPYC).", "r²SCAN single point, 2 runs (58 atoms): 7 s (24 k-points) and 16 s (84 k-points) on 16 vCPUs (AMD EPYC).", "r²SCAN single point with band energies, 2 runs (58 atoms, 24 k-points): 18 s (bands at 31 k-points) and 22 s (bands at 85 k-points) on 16 vCPUs (AMD EPYC).", "r²SCAN+SOC single point with band energies (58 atoms, 24 k-points, with a search for the band edges over many further k-points): 29 s on 16 vCPUs (AMD EPYC).", "Together these used 45 vCPU-minutes.", "Of these, the runs added for a study of the band edges with spin–orbit coupling (methods run: r²SCAN, r²SCAN+SOC) used 25 vCPU-minutes.", "A calculation may also rest on runs that weren't added for it."]}}